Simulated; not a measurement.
{"formula": "Co4Ni", "space_group": "I4/m", "property": "phonon spectrum", "method": {"name": "harmonic phonons by finite displacements in r²SCAN", "program": "The DFT code for the forces and phonopy 4.13 for the interpolation, with our own scripts for the force constants and sums", "known_error": "In our tests on crystals that r²SCAN makes magnetic metals, the highest optical frequency at Γ, without any longitudinal shift, was typically 4% from the measured one and at worst 19% (12 crystals), but it gave a stable ferromagnet (hcp Co) a large imaginary mode in two programs."}, "notes": ["The force constants are from frozen waves at 8 distinct wavevectors, on a superlattice that is at least 11 Å across.", "The electrons are smeared by 0.15 eV, which weakens any anomaly that comes from the Fermi surface.", "The sums over the modes are given whether or not the crystal survives to each temperature, and leave out anharmonicity, thermal expansion, the electrons' part and the spins' part.", "The k-points can move a metal's low modes far: in our tests a denser mesh raised one by half in one metal, and made a large imaginary one real in another.", "An instability that the Fermi surface causes between the calculated wavevectors could be missed, as could a weak one to a uniform strain.", "The Debye temperature is that of a Debye spectrum with the same mean frequency, and can lie far from the usual one, which rests on the sound waves.", "The dispersion's lines are in the reciprocal axes of the conventional cell, and run from Γ up to the wave that doubles the primitive cell. A point with * is interpolated, which is least sure for the lowest branches, and can make a real mode imaginary.", "Wavevectors q are in the reciprocal axes of the conventional cell. After ≡ comes the shortest equivalent one.", "The remaining notes are on the crystal's structure and ground state.", "r²SCAN puts the magnetic metals Cr, Fe and Co too low in energy beside many of their compounds, so one that has been made can seem unstable, most of all where that element is among its competing phases.", "r²SCAN can give a metal moments that are too large, or that the real one lacks, and can choose the wrong order."], "values": {"has_imaginary_modes": false, "highest_frequency_cm-1": 279, "optical_frequencies_at_gamma_cm-1": [191, 191, 195, 207, 221, 221, 232, 234, 240, 256, 260, 260], "frequencies_at_zone_boundary_cm-1": {"q = (1/2, 1/2, 0)": [100, 116, 147, 163, 184, 187, 197, 204, 216, 223, 248, 248, 248, 256, 257], "q = (1/2, 0, 1/2)": [124, 134, 138, 139, 172, 174, 180, 185, 220, 228, 247, 249, 254, 262, 278], "q = (0, 0, 1) ≡ (1, 0, 0)": [157, 161, 161, 179, 184, 186, 186, 190, 190, 195, 238, 249, 249, 252, 265]}, "dispersion_cm-1": {"(ζ, 0, 0)": {"ζ = 0": [0, 0, 0, 191, 191, 195, 207, 221, 221, 232, 234, 240, 255, 260, 260], "ζ = 1/4*": [48, 62, 90, 165, 188, 201, 204, 215, 220, 234, 235, 247, 252, 259, 260], "ζ = 1/2*": [92, 115, 140, 165, 183, 185, 198, 211, 217, 227, 228, 251, 255, 256, 259], "ζ = 3/4*": [129, 143, 155, 177, 181, 187, 196, 203, 206, 211, 221, 247, 252, 258, 263], "ζ = 1": [157, 161, 161, 179, 184, 186, 186, 190, 190, 195, 238, 249, 249, 252, 265]}, "(ζ, ζ, 0)": {"ζ = 0": [0, 0, 0, 191, 191, 195, 207, 221, 221, 232, 234, 240, 255, 260, 260], "ζ = 1/8*": [23, 44, 69, 177, 183, 204, 213, 213, 217, 233, 238, 242, 254, 259, 260], "ζ = 1/4*": [50, 86, 131, 158, 173, 199, 205, 208, 216, 238, 242, 247, 250, 255, 261], "ζ = 3/8*": [78, 123, 136, 172, 181, 183, 201, 201, 208, 242, 245, 248, 249, 251, 260], "ζ = 1/2": [100, 116, 147, 163, 184, 187, 197, 204, 216, 223, 248, 248, 248, 256, 257]}, "(0, 0, ζ)": {"ζ = 0": [0, 0, 0, 191, 191, 195, 207, 221, 221, 232, 234, 240, 255, 260, 260], "ζ = 1/4*": [91, 91, 127, 176, 176, 181, 182, 205, 214, 214, 220, 253, 265, 265, 275], "ζ = 1/2*": [147, 147, 152, 157, 162, 162, 180, 196, 196, 205, 218, 259, 266, 266, 278], "ζ = 3/4*": [153, 153, 157, 159, 166, 173, 173, 191, 191, 198, 255, 258, 258, 259, 262], "ζ = 1": [157, 161, 161, 179, 184, 186, 186, 190, 190, 195, 238, 249, 249, 252, 265]}}, "density_of_states": {"bin_width_cm-1": 20, "percent_of_modes": [0, 0, 1, 1, 2, 3, 7, 10, 12, 14, 12, 10, 18, 11]}, "mean_frequency_cm-1": 198, "mean_frequency_by_element_cm-1": {"Co": 198, "Ni": 201}, "debye_temperature_of_the_mean_frequency_K": 381, "widest_gap_cm-1": 0, "zero_point_energy_meV_per_atom": 36.9, "vibrational_free_energy_meV_per_atom": {"50 K": 37, "100 K": 35, "200 K": 21, "298 K": -3, "600 K": -120, "1000 K": -334}, "vibrational_entropy_J_per_K_mol_atoms": {"50 K": 1.3, "100 K": 7.0, "200 K": 19.2, "298 K": 28.1, "600 K": 44.8, "1000 K": 57.3}, "isochoric_heat_capacity_J_per_K_mol_atoms": {"50 K": 3.9, "100 K": 13.3, "200 K": 21.0, "298 K": 23.0, "600 K": 24.4, "1000 K": 24.8}, "isochoric_specific_heat_at_298_K_J_per_g_K": 0.391, "mean_on_site_force_constant_N_per_m": {"Co": 145, "Ni": 149}, "rms_displacement_along_one_axis_at_298_K_Å": {"Co": 0.07, "Ni": 0.07}, "rms_displacement_along_one_axis_at_0_K_Å": {"Co": 0.04, "Ni": 0.04}, "rms_displacement_by_axis_at_298_K_Å": {"Co": {"c": 0.068, "perpendicular to c": 0.071}, "Ni": {"c": 0.069, "perpendicular to c": 0.07}}}, "structure": {"cell": {"a": 5.51, "c": 3.525}, "sites": [["Co", "8h", 0.2011, 0.4001, 0], ["Ni", "2a", 0, 0, 0]], "relaxed_in": "r²SCAN", "starting_structure": "a calculated one from the Alexandria database"}, "ground_state": {"method": "r²SCAN", "program": "dft", "energy_above_hull_meV_per_atom": 27, "magnetic_order": "ferromagnetic"}, "notes_on_the_results": {"notes": ["The zone's boundary is listed only where a wave doubles the cell. The softest mode there has 62% of its kinetic energy on Co and 38% on Ni, and moves the atoms mostly perpendicular to c. Ni moves furthest.", "The spectrum has no gap wider than 6 cm⁻¹.", "The forces are those of its calculated ferromagnetic order at 0 K."]}, "run_times": {"this_property": ["r²SCAN single point, 43 runs (spin-polarised): from 28 s (5 atoms, 1,800 k-points) to 21 min (30 atoms, 300 k-points) on 16 vCPUs, summing to 3.4 h.", "phonopy, phonon spectrum and thermal properties from given force constants (5 atoms): 3 s on 4 vCPUs (Intel Xeon).", "phonopy, phonon density of states from given force constants (5 atoms): 2 s on 4 vCPUs (Intel Xeon).", "phonopy, phonon dispersion from given force constants (5 atoms): 2 s on 4 vCPUs (Intel Xeon).", "Together these used 54 vCPU-hours."]}}